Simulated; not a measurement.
{"formula": "Ti4TaZn3", "space_group": "P4/mmm", "property": "Bader charges", "method": {"name": "r²SCAN, with Bader's analysis of the density", "program": "our DFT code", "known_error": "In our tests on over 100 crystals, our DFT code's and VASP's mean charges of an element differed by 0.01 e in the median, and by about 0.3 e at most, in perchlorates, where our DFT code's match a calculation with all the electrons."}, "notes": ["Sites are numbered by element in the order of the structure's list, and are given only where an element's atoms differ by 0.05 e or more.", "A Bader charge is not an oxidation state: in a salt it's usually smaller, and in an alloy it also counts how the atoms share the space.", "Our own script averages the atoms' charges, and gives any maximum of the density on a bond between two like atoms of a non-metal or metalloid to those atoms.", "Electrons between the atoms, as in an electride, count as an atom's unless the density has a maximum there.", "The values leave out spin–orbit coupling.", "The remaining notes are on the crystal's structure and ground state.", "r²SCAN can give a metal moments that are too large, or that the real one lacks, and can choose the wrong order."], "values": {"mean_charges_e": {"Ti": 1.03, "Ta": -0.89, "Zn": -1.07}, "charges_of_unlike_sites_e": {"Ti1": 0.98, "Ti2": 1.07}, "mean_basin_volumes_Å3": {"Ti": 12.2, "Ta": 22.8, "Zn": 19.0}}, "structure": {"cell": {"a": 3.227, "c": 12.332}, "sites": [["Ti", "2g", 0, 0, 0.1322], ["Ti", "2g", 0, 0, 0.3788], ["Ta", "1c", 0.5, 0.5, 0], ["Zn", "1d", 0.5, 0.5, 0.5], ["Zn", "2h", 0.5, 0.5, 0.2548]], "relaxed_in": "r²SCAN", "starting_structure": "a calculated one from the Alexandria database"}, "ground_state": {"method": "r²SCAN", "program": "our DFT code", "energy_above_hull_meV_per_atom": 41, "magnetic_order": "antiferromagnetic"}, "run_times": {"this_property": ["Our DFT code, r²SCAN single point with Bader charges (16 atoms, 392 k-points, spin-polarised): 43 s on 16 vCPUs (AMD EPYC)."]}}